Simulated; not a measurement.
{"formula": "Li2CeP2", "space_group": "P-3m1", "property": "Seebeck coefficient against doping and temperature", "of": {"carriers": "electrons"}, "method": {"name": "Boltzmann equation at a constant relaxation time, on HSE06's bands with spin–orbit coupling", "program": "The DFT code and BoltzTraP2 26.3.1", "known_error": "In our tests on 16 doped crystals with gaps under 1 eV in r²SCAN, it missed 66 measured coefficients by 20 μV/K in the median, and nine in ten by under 70. Our tests had bands that were fitted to HSE06's levels at fewer k-points."}, "notes": ["Each mass is that of one parabolic band with as many electrons and the same conductivity or Seebeck coefficient. Those are of the electrons alone, and count the undoped crystal's own among them.", "The values without an axis are for grains of all orientations side by side.", "While one sign of carrier conducts, the coefficient depends on how the relaxation time changes with energy, and not on its length. The second set of values has scattering in proportion to the density of states, which in doped crystals missed measurements by more, nearly always falling short, and sometimes had the wrong sign.", "Doping only moves the Fermi level in the static crystal's bands, which is crude at 10²¹ per cm³. Phonon drag and polarons are left out, and whether the crystal can be so doped or so heated isn't calculated.", "The remaining notes are on the crystal's structure and ground state.", "r²SCAN leaves the 4f electron of trivalent Ce at the Fermi level, which can make an insulator a metal. A partly filled 4f shell has several states in r²SCAN, and a calculation can end in one that is up to 0.1 eV per atom above the lowest."], "caution": "Some of these results are doubtful; see the notes after them.", "values": {"net_doping_per_cm3": [1e+18, 1e+19, 1e+20, 1e+21], "seebeck_coefficient_microvolt_per_K": {"300 K": [-748, -550, -354, -175], "600 K": [-847, -648, -451, -257], "900 K": [-112, -678, -494, -297]}, "seebeck_coefficient_with_scattering_by_density_of_states_microvolt_per_K": {"300 K": [-679, -481, -284, -99], "600 K": [-785, -587, -390, -198], "900 K": [474, -589, -447, -253]}, "seebeck_coefficient_by_axis_microvolt_per_K": {"a": {"300 K": [-757, -559, -363, -185], "600 K": [-856, -658, -460, -266], "900 K": [-182, -686, -501, -304]}, "c": {"300 K": [-722, -524, -327, -140], "600 K": [-808, -609, -411, -216], "900 K": [157, -633, -458, -262]}}, "conductivity_over_relaxation_time_1e18_per_ohm_m_s": {"300 K": [0.0046, 0.046, 0.45, 3.8], "600 K": [0.0027, 0.027, 0.27, 2.5], "900 K": [0.0036, 0.021, 0.2, 2.0]}, "conductivity_over_relaxation_time_by_axis_1e18_per_ohm_m_s": {"a": {"300 K": [0.0051, 0.051, 0.5, 4.4], "600 K": [0.0033, 0.033, 0.32, 3.1], "900 K": [0.0043, 0.026, 0.25, 2.5]}, "c": {"300 K": [0.0035, 0.035, 0.34, 2.7], "600 K": [0.0016, 0.016, 0.15, 1.4], "900 K": [0.0022, 0.01, 0.099, 0.92]}}, "undoped_seebeck_coefficient_microvolt_per_K": {"900 K": 756}, "undoped_seebeck_coefficient_with_scattering_by_density_of_states_microvolt_per_K": {"900 K": 774}, "undoped_seebeck_coefficient_by_axis_microvolt_per_K": {"a": {"900 K": 725}, "c": {"900 K": 844}}, "undoped_conductivity_over_relaxation_time_1e18_per_ohm_m_s": {"900 K": 0.0062}, "undoped_conductivity_over_relaxation_time_by_axis_1e18_per_ohm_m_s": {"a": {"900 K": 0.0069}, "c": {"900 K": 0.0048}}, "undoped_carriers_of_each_sign_per_cm3": {"900 K": 2.8e+17}, "fermi_level_above_the_conduction_band_bottom_eV": {"300 K": [-0.17, -0.11, -0.05, 0.02], "600 K": [-0.4, -0.28, -0.16, -0.04], "900 K": [-0.65, -0.48, -0.3, -0.11]}, "conductivity_mass_in_electron_masses": {"300 K": [6.1, 6.2, 6.3, 7.4], "600 K": [10, 10, 11, 11], "900 K": [14, 14, 14, 14]}, "seebeck_mass_in_electron_masses": {"300 K": [7.2, 7.2, 7.2, 7.7], "600 K": [7.7, 7.7, 7.7, 7.7], "900 K": [7.2, 7.2, 7.2, 7.2]}, "highest_power_factor_over_relaxation_time_1e10_W_per_m_K2_s": {"300 K": 12, "600 K": 16, "900 K": 17}, "doping_at_that_power_factor_per_cm3": {"300 K": 1e+21, "600 K": 1e+21, "900 K": 1e+21}, "seebeck_coefficient_at_that_power_factor_microvolt_per_K": {"300 K": -175, "600 K": -257, "900 K": -297}, "gap_of_these_bands_eV": 1.36}, "structure": {"cell": {"a": 4.152, "c": 6.656}, "sites": [["Li", "2d", "1/3", "2/3", 0.3787], ["Ce", "1a", 0, 0, 0], ["P", "2d", "1/3", "2/3", 0.7687]], "relaxed_in": "r²SCAN", "starting_structure": "a calculated one from the Materials Project"}, "ground_state": {"method": "r²SCAN", "program": "dft", "energy_above_hull_meV_per_atom": 10, "magnetic_order": "none"}, "notes_on_the_results": {"notes": ["The electrons are so heavy that they may hop rather than move in bands, which the calculation assumes.", "HSE06's levels were calculated at every k-point. A rough fit to them, from r²SCAN's bands, served only to choose the first of those k-points.", "The bands have a gap of 1.36 eV, against a gap of 0.85 eV in r²SCAN with spin–orbit coupling. HSE06 places f bands only roughly, so these results would be unreliable if the narrow f bands of Ce lay near a band edge, which this calculation doesn't tell.", "Within 0.3 eV of their bottom, the conduction bands have minima at H (2 valleys) and at H (2 valleys, 0.20 eV higher). Valleys with a barrier of under 15 meV between them count as one. Where two bands cross, the interpolation can make the crossing look like a valley.", "The electrons are so heavy that their band is probably the f band of Ce, so these values are unreliable.", "The sums count the calculated bands' states within 1.2 eV of the band edges, with BoltzTraP2's limit on the Fermi function's argument (fd._FD_XMAX) set to 60. For the second set, our script finds the mean squared velocity at each energy in bins of 0.005 meV, on up to eight randomly shifted k-meshes.", "BoltzTraP2 interpolated the bands from 249 k-points that symmetry leaves distinct, and misses further points near the edges by about 1 meV. As a check, the sums were repeated with those further points in the interpolation, with other random shifts. That changes the given tables of Seebeck coefficients and conductivities by 5% or less, with a coefficient's size taken as at least 86 μV/K and at most 500.", "The undoped crystal's own electrons and holes change the coefficient by 10 μV/K or more up to 10¹⁹ per cm³ at 900 K, and the second set's often at heavier doping and lower temperature too. Those values hang on the gap, and on giving electrons and holes the same relaxation time.", "The undoped values hang on the gap, and the coefficient above all on the assumption that electrons and holes have the same relaxation time. At 300 and 600 K so few carriers cross the gap that they aren't given.", "The highest power factor is sought among the dopings of 10¹⁷ to 10²¹ per cm³ that give the coefficient the carriers' own sign, and leave the Fermi level within 0.5 eV of the gap. At 300, 600 and 900 K it is still rising at one of those limits.", "The remaining notes are on the crystal's structure and ground state.", "At its size, the gap in r²SCAN is typically 20 to 40% too narrow, by our tests, and can be under half the real one.", "Its Ce comes out tetravalent, with no moment, which is doubtful in a compound without N, O, F or Cl: in our tests Ce was trivalent in all 30 such compounds that had a gap and a measured structure, though most of their formulas ask for that. So the real crystal, if it exists, may have moments on Ce, and then a narrower gap or none, whatever the method's usual error."]}, "run_times": {"this_property": ["r²SCAN+SOC single point with band energies, 3 runs (5 atoms, 240 k-points): from 4 s (bands at 88 k-points) to 11 s (bands at 197 k-points) on 16 vCPUs (AMD EPYC), summing to 23 s.", "r²SCAN+SOC single point with band energies, 3 runs (5 atoms, 240 k-points): from 26 s (bands at 17 k-points) to 36 s (bands at 23 k-points) on 4 vCPUs (Intel Xeon), summing to 89 s.", "Gaussian-process model of a hybrid's correction to the bands, 4 runs: 2 to 3 s each on 4 vCPUs (AMD EPYC), summing to 9 s.", "HSE06+SOC single point with band energies, 5 runs (5 atoms, 100 k-points, light settings): from 4.6 min (bands at 20 k-points) to 51 min (bands at 299 k-points) on 16 vCPUs, summing to 75 min.", "BoltzTraP2, band interpolation and Boltzmann transport, 2 runs (5 atoms, 11 bands): 20 s (249 irreducible k-points) and 24 s (289 irreducible k-points) on 4 vCPUs (Intel Xeon).", "BoltzTraP2, band interpolation and search for valleys (5 atoms, 11 bands, 249 irreducible k-points): 3 s on 4 vCPUs (Intel Xeon).", "Together these used 20 vCPU-hours."]}}